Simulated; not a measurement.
{"material": "ZrGeSb", "space_group": "P4/nmm (129)", "method": "Plane-wave PAW DFT in our DFT code, on a perfect, fully ordered crystal, which may really be disordered, or stable only at another pressure or temperature. The main method, r²SCAN, relaxed it at 0 K within its space group, and searched its primitive cell for a lower electronic or magnetic state. Its Fermi surface is in r²SCAN, PBEsol, LAK (the meta-GGA of Lebeda, Aschebrock and Kümmel), HSE06 and r²SCAN with spin–orbit coupling, all from that structure and any moments, with no further search. Spin–orbit coupling is left out unless it's named. The interpolated bands were cut into sheets at a row of energies, for a thermal mean at 295 K, and Chambers's formula was summed over the electrons' semiclassical orbits on them, without magnetic breakdown. Except in any section on phonons, the scattering isn't calculated. Every state is assumed to have either the same mean free path λ or the same relaxation time, whose size then cancels from the weak-field Hall coefficient.", "definitions": "The Hall tensor R is that of E = (R B) × J, and is negative for electrons. Its mean is a third of its trace. The Hall density is 1/|eR|, from that mean, and counts the carriers only for a single round pocket. ρλ is the resistivity times an equal path, and its mean is that of the mean conductivity. The Hall mobility is the size of the mean R over the mean resistivity, so in an anisotropic metal it mixes directions. It's left out where the anisotropy is extreme, or puts it above the mobility for every choice of axes. The ballistic conductance is per area of the named plane. x lies along a, y in the plane of a and b, and z at right angles to both.", "tests": "Our tests, as shares of a Hall tensor's largest component (or of 0.5e-10 m³/C, if that is more), for assumed scattering: in the main method, finer meshes and sheets moved about 4,000 metals' tensors at 0 K by a median 0.3%, about one in 100 by over 10%, and the worst by 56%. Our own sum over the triangles stands in for the orbits where the usual sheets failed, where ρλ differs over tenfold between directions, or where the tensors at 0 and 295 K lie very far apart. In PBEsol, VASP with BoltzTraP2 repeated 131 cells of up to 8 atoms within a median 2.5% for equal paths and 5% for equal times, though a tenth were over about 20% off, and the worst 73%. The finer settings moved the mean transverse magnetoresistance at 100 T nm by a median 0.3% of itself and up to 20%, where it's over 0.001%. HSE06's k-mesh is twice as coarse as the others', and neither it nor the phonons' meshes were tested.", "lab_check": "Our Hall coefficients missed their lab check, which was fixed beforehand for equal paths. In 15 nonmagnetic compounds at room temperature, two of them silicides and none an aluminide, the main method's differed from the measured ones by a median 59%, with one sign wrong, and 5 of 14 elements' signs were wrong too. For equal times the compounds' differed by 57%, with no sign wrong. With the phonons' own scattering they differed by 39%, with no sign wrong, in the 14 that gave a value. Most of the measurements are of films or were read off figures, and three doubtful ones were left out. Other studies of three of our worst misses, which we looked for only afterwards, differ from those used by up to tenfold and lie nearer to ours, so these figures may overstate our errors up to twofold.", "doubts": ["Some of these results are doubtful; see the notes after them."], "with_the_phonons'_scattering": "Its phonons weren't calculated, so its stability is unchecked too.", "Hall_coefficient_at_295_K_for_assumed_scattering_1e-10_m3_C": {"r²SCAN": {"equal_mean_free_paths": {"field along a": 3.29, "field along c": 3.94, "mean": 3.5}, "equal_relaxation_times": {"field along a": -1.37, "field along c": 2.64, "mean": -0.035}}, "PBEsol": {"equal_mean_free_paths": {"field along a": 3.63, "field along c": 3.91, "mean": 3.73}, "equal_relaxation_times": {"field along a": -1.24, "field along c": 2.59, "mean": 0.04}}, "LAK": {"equal_mean_free_paths": {"field along a": 3.41, "field along c": 3.93, "mean": 3.58}, "equal_relaxation_times": {"field along a": -1.06, "field along c": 2.68, "mean": 0.186}}, "HSE06": {"equal_mean_free_paths": {"field along a": 3.7, "field along c": 3.93, "mean": 3.78}, "equal_relaxation_times": {"field along a": -1.4, "field along c": 2.59, "mean": -0.071}}, "r²SCAN with spin–orbit coupling": {"equal_mean_free_paths": {"field along a": 3.01, "field along c": 4.2, "mean": 3.41}, "equal_relaxation_times": {"field along a": -2.08, "field along c": 2.81, "mean": -0.448}}}, "its_mean_for_equal_paths": {"sign": "All 5 methods with a value have it positive, though they share that assumption.", "range_across_methods_1e-10_m3_C": 0.37, "as_percent_of_their_mean_size": 10.0, "equal_times_give_the_opposite_sign_in": ["HSE06", "r²SCAN with spin–orbit coupling"]}, "from_that_mean": {"r²SCAN": {"sign": "as of holes", "Hall_density_1e22_per_cm3": 1.78, "Hall_density_per_atom": 0.378, "Hall_mobility_for_each_nm_of_path_cm2_V_s": 1.89}, "PBEsol": {"sign": "as of holes", "Hall_density_1e22_per_cm3": 1.67, "Hall_density_per_atom": 0.355, "Hall_mobility_for_each_nm_of_path_cm2_V_s": 2.02}, "LAK": {"sign": "as of holes", "Hall_density_1e22_per_cm3": 1.74, "Hall_density_per_atom": 0.369, "Hall_mobility_for_each_nm_of_path_cm2_V_s": 1.93}}, "by_band_in_r²SCAN_for_equal_paths": {"about": "The bands near the Fermi level, upwards in energy, but for those with next to no part. Two that a screw axis sticks together on a face of the zone count as one.", "bands": [{"percent_of_the_conductivity": 21.7, "part_of_the_mean_Hall_coefficient_1e-10_m3_C": 3.16}, {"percent_of_the_conductivity": 78.3, "part_of_the_mean_Hall_coefficient_1e-10_m3_C": 0.34}]}, "magnetoresistance": {"about": "The rise of the resistivity in a field, in % and to no finer than 0.001, for equal paths. It depends only on the field times the path. A mean is over fields and currents along x, y and z. These values have no lab check.", "transverse_mean": {"r²SCAN": {"100 T nm": 1.4, "1000 T nm": 42.0}, "PBEsol": {"100 T nm": 1.4, "1000 T nm": 43.0}, "LAK": {"100 T nm": 1.4, "1000 T nm": 41.0}, "HSE06": {"100 T nm": 1.3, "1000 T nm": 42.0}, "r²SCAN with spin–orbit coupling": {"100 T nm": 1.5, "1000 T nm": 45.0}}, "longitudinal_mean": {"r²SCAN": {"100 T nm": 0.62, "1000 T nm": 15.0}, "PBEsol": {"100 T nm": 0.63, "1000 T nm": 15.0}, "LAK": {"100 T nm": 0.61, "1000 T nm": 15.0}, "HSE06": {"100 T nm": 0.61, "1000 T nm": 15.0}, "r²SCAN with spin–orbit coupling": {"100 T nm": 0.53, "1000 T nm": 15.0}}, "in_r²SCAN_at_100_T_nm": {"field along x": {"current along x": 0.33, "current along y": 0.37, "current along z": 3.2}, "field along y": {"current along x": 0.37, "current along y": 0.33, "current along z": 3.2}, "field along z": {"current along x": 0.53, "current along y": 0.53, "current along z": 1.2}}}, "Fermi_surface": {"r²SCAN": {"rho_lambda_1e-16_ohm_m2": {"along a": 13.8, "along c": 61.1, "mean": 18.5}, "mean_speed_1e5_m_s": 7.5, "ballistic_conductance_1e15_S_m2": {"(001)": 0.209, "(100)": 0.517, "(110)": 0.439, "(101)": 0.477, "(111)": 0.43}}, "PBEsol": {"rho_lambda_1e-16_ohm_m2": {"along a": 13.8, "along c": 58.9, "mean": 18.5}, "mean_speed_1e5_m_s": 7.02, "ballistic_conductance_1e15_S_m2": {"(001)": 0.215, "(100)": 0.517, "(110)": 0.441, "(101)": 0.478, "(111)": 0.433}}, "LAK": {"rho_lambda_1e-16_ohm_m2": {"along a": 13.8, "along c": 61.5, "mean": 18.6}, "mean_speed_1e5_m_s": 7.61, "ballistic_conductance_1e15_S_m2": {"(001)": 0.208, "(100)": 0.515, "(110)": 0.439, "(101)": 0.476, "(111)": 0.43}}, "HSE06": {"rho_lambda_1e-16_ohm_m2": {"along a": 13.7, "along c": 63.7, "mean": 18.5}, "mean_speed_1e5_m_s": 8.49, "ballistic_conductance_1e15_S_m2": {"(001)": 0.203, "(100)": 0.518, "(110)": 0.441, "(101)": 0.479, "(111)": 0.431}}, "r²SCAN with spin–orbit coupling": {"rho_lambda_1e-16_ohm_m2": {"along a": 14.1, "along c": 59.9, "mean": 18.9}, "mean_speed_1e5_m_s": 7.25, "ballistic_conductance_1e15_S_m2": {"(001)": 0.21, "(100)": 0.504, "(110)": 0.431, "(101)": 0.466, "(111)": 0.422}}}, "at_0_K": {"Hall_coefficient_1e-10_m3_C": {"r²SCAN": {"equal_mean_free_paths": {"field along a": 3.43, "field along c": 3.93, "mean": 3.6}, "equal_relaxation_times": {"field along a": -1.19, "field along c": 2.64, "mean": 0.084}}}, "largest_change_of_a_component_with_finer_meshes_and_sheets_in_r²SCAN": {"equal_mean_free_paths": {"1e-10_m3_C": 0.013, "percent_of_the_largest_component": 0.3}, "equal_relaxation_times": {"1e-10_m3_C": 0.002, "percent_of_the_largest_component": 0.1}}}, "copper_calculated_likewise": {"Hall_coefficient_at_295_K_1e-10_m3_C": {"with_the_phonons'_scattering": {"r²SCAN": -0.399, "PBEsol": -0.389, "RPBE": -0.477}, "equal_mean_free_paths": {"r²SCAN": -0.357, "PBEsol": -0.358, "LAK": -0.35, "HSE06": -0.375}, "equal_relaxation_times": {"r²SCAN": -0.452, "PBEsol": -0.453, "LAK": -0.444, "HSE06": -0.472}}, "transverse_magnetoresistance_at_100_T_nm_percent": {"r²SCAN": 0.027, "PBEsol": 0.027, "LAK": 0.027, "HSE06": 0.028}}, "structure_in_r²SCAN": {"conventional_cell": {"lengths_A": [3.8226, 3.8226, 8.7013], "angles_deg": [90.0, 90.0, 90.0]}, "primitive_vectors_A": [[3.8226, 0.0, 0.0], [0.0, 3.8226, 0.0], [0.0, 0.0, 8.7013]], "fractional_sites": [["Zr", 0.5, 0.0, 0.2494], ["Zr", 0.0, 0.5, 0.7506], ["Ge", 0.0, 0.0, 0.0], ["Ge", 0.5, 0.5, 0.0], ["Sb", 0.5, 0.0, 0.611], ["Sb", 0.0, 0.5, 0.389]]}, "notes_on_the_results": {"doubts": ["In HSE06 the program warned of a possible lower state, with a gap or unpaired spins, though true metals can get that warning too. None was searched for.", "For a field along at least one axis, the Hall coefficient's sign depends on the scattering.", "In r²SCAN its ρλ differs 4.4-fold between directions, so a polycrystal's Hall coefficient can lie far from this mean."]}, "run_times": ["r²SCAN relaxation of the crystal, with a search for lower electronic states, in our DFT code (6 atoms): 57 s on 32 vCPUs (AMD EPYC).", "r²SCAN Fermi sheets at 295 K, with their orbits in a magnetic field, in our DFT code (6 atoms): 103 s on 16 vCPUs (AMD EPYC).", "r²SCAN Fermi sheets at 0 K, with their orbits in a magnetic field, in our DFT code, 2 runs (6 atoms): 32 to 40 s each on 16 vCPUs (AMD EPYC, Intel Xeon).", "PBEsol Fermi sheets at 295 K, with their orbits in a magnetic field, in our DFT code (6 atoms): 65 s on 16 vCPUs (Intel Xeon).", "LAK Fermi sheets at 295 K, with their orbits in a magnetic field, in our DFT code (6 atoms): 96 s on 16 vCPUs (Intel Xeon).", "HSE06 Fermi sheets at 295 K, with their orbits in a magnetic field, in our DFT code (6 atoms): 134 s on 16 vCPUs (Intel Xeon).", "r²SCAN with spin–orbit coupling Fermi sheets at 295 K, with their orbits in a magnetic field, in our DFT code (6 atoms): 112 s on 16 vCPUs (AMD EPYC)."]}